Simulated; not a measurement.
{"series": "Steps on Al-ended NiAl(100)", "what_changes": "the step's direction", "about": "These values are gathered from the members' own records, and the series may have further members that aren't given here. A pair of members is compared in the methods that have both. The methods disagree on it if two put it in opposite orders, each by more than any stated margin, and it's otherwise too close to tell if one is within that margin. Signs are counted likewise. A percentage is null where the mean size is within the margin. Agreement between methods doesn't show that they're right.", "quantities": [{"quantity": "the step's energy with the widest terraces calculated, in meV/Å", "methods_and_checks": ["Single points in VASP on PBEsol's structures, each stretched to the method's own bulk lattice, at 0 K and with no reconstruction. The slabs are about 18 Å thick, with 0.3 eV of smearing. The method missed our check against eight measured ratios of step energies, with a median error of 14% in r²SCAN+rVV10."], "members": [{"member": "the step along [010]", "note": "Of the (201) face: A numerical check moves PBEsol's 75 meV by 8 meV, so the values may be off by about as much. The energy is negative in RPBE, by which the unreconstructed terrace may be unstable against forming steps. Of the (301) face: A numerical check moves PBEsol's 43 meV by 6 meV, so the values may be off by about as much. The energy is negative in RPBE, by which the unreconstructed terrace may be unstable against forming steps. Of the (401) face: The energy is negative in RPBE, by which the unreconstructed terrace may be unstable against forming steps. Of the (501) face: A numerical check moves PBEsol's 25 meV by 10 meV, so the values may be off by about as much. The energy is negative in RPBE, by which the unreconstructed terrace may be unstable against forming steps. Of the (2 -1 1) face: The thinner slab moves PBEsol's dipole of 0.003 debye by 0.017, so the dipoles are only rough. Of the (3 -1 1) face: Of the second ending: The thinner slab moves PBEsol's dipole of 0.056 debye by 0.046, so the dipoles are only rough. The steps around some island would cost no energy in RPBE, so no shape is given there. The lowest step's energy is under 20 meV/Å, so a numerical error of a few meV/Å would change the ratios and the shape greatly.", "r²SCAN+rVV10": 18.0, "PBEsol": 8.6, "RPBE": -28.4, "LDA": 13.8}, {"member": "the step along [011]", "note": "Of the (201) face: A numerical check moves PBEsol's 75 meV by 8 meV, so the values may be off by about as much. The energy is negative in RPBE, by which the unreconstructed terrace may be unstable against forming steps. Of the (301) face: A numerical check moves PBEsol's 43 meV by 6 meV, so the values may be off by about as much. The energy is negative in RPBE, by which the unreconstructed terrace may be unstable against forming steps. Of the (401) face: The energy is negative in RPBE, by which the unreconstructed terrace may be unstable against forming steps. Of the (501) face: A numerical check moves PBEsol's 25 meV by 10 meV, so the values may be off by about as much. The energy is negative in RPBE, by which the unreconstructed terrace may be unstable against forming steps. Of the (2 -1 1) face: The thinner slab moves PBEsol's dipole of 0.003 debye by 0.017, so the dipoles are only rough. Of the (3 -1 1) face: Of the second ending: The thinner slab moves PBEsol's dipole of 0.056 debye by 0.046, so the dipoles are only rough. The steps around some island would cost no energy in RPBE, so no shape is given there. The lowest step's energy is under 20 meV/Å, so a numerical error of a few meV/Å would change the ratios and the shape greatly.", "r²SCAN+rVV10": 109.4, "PBEsol": 91.6, "RPBE": 33.0, "LDA": 102.1}], "agreement": {"margin": 3.0, "all methods": {"on_each_member's_sign": {"agree": 1, "disagree": 1}, "on_each_pair's_order": {"agree": 1, "disagree": 0}}, "PBEsol against r²SCAN+rVV10": {"on_each_member's_sign": {"agree": 2, "disagree": 0}, "on_each_pair's_order": {"agree": 1, "disagree": 0}, "mean_difference": -13.6, "mean_absolute_difference_as_percent_of_the_mean_size": 21.4, "mean_absolute_difference_in_changes_between_members_as_percent_of_their_mean_size": 9.2}, "RPBE against r²SCAN+rVV10": {"on_each_member's_sign": {"agree": 1, "disagree": 1}, "on_each_pair's_order": {"agree": 1, "disagree": 0}, "mean_difference": -61.4, "mean_absolute_difference_as_percent_of_the_mean_size": 96.4, "mean_absolute_difference_in_changes_between_members_as_percent_of_their_mean_size": 32.8}, "LDA against r²SCAN+rVV10": {"on_each_member's_sign": {"agree": 2, "disagree": 0}, "on_each_pair's_order": {"agree": 1, "disagree": 0}, "mean_difference": -5.75, "mean_absolute_difference_as_percent_of_the_mean_size": 9.0, "mean_absolute_difference_in_changes_between_members_as_percent_of_their_mean_size": 3.4}}}]}